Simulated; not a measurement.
{"formula": "LaMg4Ir", "space_group": "Pmma", "property": "electric field gradients and quadrupole couplings", "method": {"name": "r²SCAN", "program": "dft", "known_error": "These runs use's own PAW data, which differ from the ground state's."}, "notes": ["The gradients are for atoms at rest. Vzz is the tensor's principal value of largest size. A coupling is the size of eQVzz/h, for the isotope's tabulated quadrupole moment Q (Stone, IAEA, INDC(NDS)-0833, 2021). A site's number counts its element's sites in the structure's order.", "Spin–orbit coupling is left out, which can move the gradients at and beside Ir. In our tests it moved some heavy elements' by next to nothing, and Bi's in Bi₂Se₃ by over half."], "caution": "Some of these results are doubtful; see the notes after them.", "structure": {"cell": {"a": 8.454, "b": 4.419, "c": 7.502}, "sites": [["La", "2e", 0.25, 0, 0.4158], ["Mg", "2a", 0, 0, 0], ["Mg", "2f", 0.25, 0.5, 0.0337], ["Mg", "4j", 0.0661, 0.5, 0.7062], ["Ir", "2e", 0.25, 0, 0.7815]], "relaxed_in": "r²SCAN", "starting_structure": "a calculated one from the Alexandria database"}, "values": {"sites": {"La": {"Vzz_1e21_V_per_m2": -4.67, "asymmetry": 0.42, "isotope": "139La", "quadrupole_coupling_size_MHz": 23.3, "highest_NQR_line_MHz": 4.9}, "Mg1": {"Vzz_1e21_V_per_m2": -3.49, "asymmetry": 0.12, "isotope": "25Mg", "quadrupole_coupling_size_MHz": 16.8, "highest_NQR_line_MHz": 5.03}, "Mg2": {"Vzz_1e21_V_per_m2": 1.36, "asymmetry": 0.29, "isotope": "25Mg", "quadrupole_coupling_size_MHz": 6.52, "highest_NQR_line_MHz": 1.92}, "Mg3": {"Vzz_1e21_V_per_m2": 1.62, "asymmetry": 0.35, "isotope": "25Mg", "quadrupole_coupling_size_MHz": 7.81, "highest_NQR_line_MHz": 2.29}, "Ir": {"Vzz_1e21_V_per_m2": 22.5, "asymmetry": 0.46, "Vzz_axis": "along c (towards a neighbouring La)", "isotope": "191Ir", "quadrupole_coupling_size_MHz": 445, "highest_NQR_line_MHz": 230}}}, "ground_state": {"method": "r²SCAN", "program": "dft", "energy_above_hull_meV_per_atom": 9, "magnetic_order": "none"}, "notes_on_the_results": {"notes": ["By Löwdin's projections in the DFT code, Ir's d orbitals hold 8.62 electrons, and dxy + dx²−y² − (dxz + dyz)/2 − dz² is +0.13, with z along the axis of Vzz. These counts move charge from anions to cations, so they compare only between sites with like neighbours, and to about 0.03 electron. A positive imbalance makes Vzz more positive, but uneven p orbitals, which aren't counted, often outweigh it.", "The gradient at Ir is less sure than the known error says.", "At La, Mg1, Mg2 and Mg3, a coarser mesh of k-points may change the gradient by up to a quarter, or by 0.04 × 10²¹ V/m² where it is small."]}, "run_times": {"this_property": ["r²SCAN single point with electric field gradients (12 atoms, 672 k-points): 1.9 min on 4 vCPUs (Intel Xeon).", "r²SCAN single point with electric field gradients on a coarser k-mesh as a check (12 atoms, 320 k-points): 36 s on 4 vCPUs (Intel Xeon).", "r²SCAN single point (12 atoms, 320 k-points): 11 s on 16 vCPUs (AMD EPYC).", "Together these used 13 vCPU-minutes."]}}